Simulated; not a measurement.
{"fragment": "H2", "formula": "H2", "face": "tetragonal MoSi₂(112)", "about": "Part of a network of reactions for the thermal atomic layer deposition of MoSi2 on itself. The slab was cut from the crystal at rev-vdW-DF2's lattice (a = 3.215, c = 7.867 Å), and is 8.3 Å thick, with its lowest 57% of atoms held and Si outermost. In rev-vdW-DF2 it had the lowest surface energy of 19 endings of 9 low-index faces that aren't polar, each in its smallest cell, at chemical potentials midway between those of the film's equilibria with its two neighbouring solids. In rev-vdW-DF2's tests of this slab with Cl, CO and an adatom, a finer k-mesh than the energies' moved an energy of adsorption by up to 0.02 eV (1.8%), a wider cell (where the site was the same) by 0.03 eV (2.3%), and more held layers by 0.09 eV (7.4%), where the percentages are of those energies' mean size. Its outer atoms shift off their symmetric places, in patterns that lie within 0.02 eV a cell of one another. The film is taken to be this form of the crystal, though it may grow in another, or be amorphous.", "method": "Plane-wave PAW DFT. rev-vdW-DF2 made the structures and vibrations, from starts that learned potentials proposed, and r²SCAN+rVV10, optB88-vdW and RPBE are single points on those structures. optB88-vdW is close kin to rev-vdW-DF2, so their agreement shows little, and RPBE has no dispersion, so it binds large fragments too weakly. A star marks what is adsorbed. Each fragment is alone in its cell on a clean face, where a film that grows is crowded and rough. Energies are electronic, with no zero-point energy unless they say so. The slab is Mo24Si60, with its lowest 48 atoms held, in a cell of 1.24 nm² by 25 Å, with a dipole correction. Its k-mesh is 2×2 shifted for structures and 3×3 for energies, which are extrapolated from a Gaussian smearing of 0.2 eV. Each energy had a search for lower electronic states. rev-vdW-DF2's also tested for a magnet, and the other methods have spin only where it found one. Free molecules and solids were relaxed in rev-vdW-DF2 too, in cells and meshes of their own, and each method has one cutoff for them and the slab. Atoms count as bonded within 1.22 times the sum of their covalent radii plus 0.1 Å, and hollows of different stacking aren't told apart. Wavenumbers are with the slab held still, so by the reduced mass the stretch of a bond to one of its atoms is too low, by up to about half where that atom is much the lighter.", "search": "The learned potential PET-MAD relaxed 40 starts, which were made by bringing the free molecule down onto the face, so a form that lies behind a barrier isn't among them. It then tried 16 changes to the lowest. Another learned potential relaxed 48 more starts. DFT relaxed 5 of the proposed structures.", "known_errors": ["Against 9 binding energies of H, O and small molecules on Ru, Rh and Ir, derived from measurements, the mean absolute error was 0.33 eV (29% of the mean size) in rev-vdW-DF2, 0.49 (43%) in r²SCAN+rVV10, 0.33 (29%) in optB88-vdW and 0.29 (25%) in RPBE. In rev-vdW-DF2, all of them were too strong. RPBE's error is mostly that of NH₃ and two alkanes, which it binds too weakly or not at all. In rev-vdW-DF2, 7 differences between them of over 0.2 eV (0.61 on average) were 25% off, and 100% had the right sign. So rev-vdW-DF2 missed our pass mark (0.2 eV and 25%, with differences under 50% off and 85% right in sign). Trends between faces are barely tested. No measured case had a halogen, a precursor or a large ligand, or was on Mo or a compound.", "A random 75 early fragments were searched again, about three times as hard and from another seed. In rev-vdW-DF2 that found a state over 0.1 eV lower (3% of a mean formation energy) in 6 of them, by at most 0.8 eV. The larger ones among them had had about 50 to 65 starts on PET-MAD, where later ones have 112."], "adsorption_energy_eV": {"reaction": "H2(g) → H2*", "rev-vdW-DF2": -0.06, "r²SCAN+rVV10": -0.06, "optB88-vdW": -0.08, "RPBE": 0.02, "range": "0.10 eV, of values near zero (0.02 eV without RPBE)", "signs": "too near zero to tell"}, "desorption": {"about": "Whole, by detailed balance with an ideal gas, assuming that every collision sticks with no barrier, on 15 sites a nm². It may react sooner. The adsorbate's atoms vibrate harmonically on a rigid slab, with imaginary modes and those under 50 cm⁻¹ raised to that, which understates the entropy of what is loosely bound.", "°C": [200, 300, 400], "rev-vdW-DF2_zero_point_change_on_adsorbing_eV": 0.03, "free_energy_of_adsorption_at_10_Pa_eV": {"rev-vdW-DF2": [0.63, 0.76, 0.89], "r²SCAN+rVV10": [0.64, 0.77, 0.9], "optB88-vdW": [0.62, 0.75, 0.88]}, "log10_rate_constant_per_s": {"rev-vdW-DF2": [11.5, 11.4, 11.4], "r²SCAN+rVV10": [11.5, 11.5, 11.4], "optB88-vdW": [11.3, 11.3, 11.3], "range": [0.2, 0.2, 0.1]}, "unbound_at_this_structure_or_too_weakly_bound_for_a_rate_in": ["RPBE"]}, "in_rev-vdW-DF2": {"bonded": "no bond to the slab", "bonds_to_the_slab_Å": "none, and the nearest contact is 3.45 Å", "own_bonds_Å": {"H1–H2": 0.75}, "bader_charge_e": -0.02, "bader_charges_e": {"H1": -0.01, "H2": -0.01}, "work_function_eV": {"clean": 4.58, "with_it": 4.58}, "largest_move_of_a_slab_atom_Å": 0.01, "wavenumbers_cm-1": "20 80 117 132 154 4260", "structure_Å": "H1 0.00 0.00 2.40; H2 -0.35 0.39 2.94"}, "run_times": ["a search for a fragment's poses with the learned potential PET-MAD (86 atoms): 152 s on 16 vCPUs (AMD EPYC).", "relaxations with a learned potential, and not DFT (86 atoms): 4 s on one shared H100.", "rev-vdW-DF2 relaxation of a slab, 6 runs (84 to 86 atoms): 23 to 207 s each on 16 vCPUs (AMD EPYC).", "rev-vdW-DF2 single point on a slab, with a search for lower electronic states, 3 runs (84 to 86 atoms): 16 to 243 s each on 16 vCPUs (AMD EPYC).", "r²SCAN+rVV10 single point on a slab, with a search for lower electronic states, 2 runs (84 to 86 atoms): 92 to 112 s each on 16 vCPUs (AMD EPYC).", "optB88-vdW single point on a slab, with a search for lower electronic states, 2 runs (84 to 86 atoms): 29 to 40 s each on 16 vCPUs (AMD EPYC).", "RPBE single point on a slab, with a search for lower electronic states, 2 runs (84 to 86 atoms): 41 s each on 16 vCPUs (AMD EPYC).", "rev-vdW-DF2 force constants of an adsorbate by finite differences in the DFT code (86 atoms): 164 s on 16 vCPUs (AMD EPYC)."]}